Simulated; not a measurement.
{"formula": "TlPbI3", "space_group": "Cmcm", "property": "the band gap in LAK, TASK, mTASK or HLE17, semilocal stand-ins for a hybrid", "method": {"name": "a meta-GGA made for gaps, starting from the crystal as relaxed in r²SCAN+rVV10", "program": "VASP 6.6.1", "settings": {"functional": "LAK"}, "run_in": "LAK", "in_general": "Each meta-GGA is self-consistent on the ground state's structure and magnetic order, without spin–orbit coupling. In our tests against measured gaps, mean errors for s–p semiconductors and wide-gap insulators were: TASK +0.1 and −0.5 eV, mTASK +0.4 and +0.5, LAK −0.2 and −2.4, HLE17 −0.3 and −1.7, and r²SCAN −0.6 and −2.5. All were low for oxides with empty d shells, and TASK averaged −0.7 in oxides and fluorides. VASP gives the levels, and our own scripts find the band edges. Any check in GPAW calls Libxc through a wrapper of our own for LAK and HLE17, and makes some of its PAW files afresh."}, "structure": {"cell": {"a": 4.617, "b": 14.915, "c": 11.796}, "sites": [["Tl", "4c", 0, 0.2473, 0.25], ["Pb", "4a", 0, 0, 0], ["I", "4c", 0, 0.919, 0.25], ["I", "8f", 0, 0.356, 0.5583]], "relaxed_in": "r²SCAN+rVV10", "starting_structure": "a measured one from the Crystallography Open Database"}, "values": {"band_gap_in_LAK_in_eV": 2.64, "excess_of_the_least_direct_gap_over_the_band_gap_in_LAK_in_eV": 0}, "notes_on_the_results": {"notes": ["Band gap in LAK, by VASP, on the structure that r²SCAN+rVV10 gave: 2.64 eV, direct, at the zone-boundary point k = (0, 1, 0). Here k is in the reciprocal axes of the conventional cell.", "Band gap in r²SCAN+rVV10 itself, by our DFT code in the ground state: 2.44 eV, direct, at the zone-boundary point k = (0, 1, 0)."]}, "run_times": {"this_calculation": ["VASP, LAK ground state and band-edge search (10 atoms, 24 k-points): 4.4 min on 16 vCPUs (Intel Xeon)."]}}